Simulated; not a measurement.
{"formula": "NaC3O3", "space_group": "Fddd", "property": "band gap", "method": {"name": "HSE06, without phonons or spin–orbit coupling, but for the values that name the coupling", "program": "dft", "known_error": "In our tests on 150 semiconductors to which it gave 1 to 4 eV, HSE06 missed the measured gap by 0.3 eV on average, and was up to about 1 eV too narrow in ionic ones."}, "notes": ["HSE06's band edges were sought on its k-mesh, at points where the ground state's bands lie at or near their edges, and where its own levels pointed to a narrower gap. So a place that symmetry doesn't fix is usually taken from those bands, and is only rough.", "Coordinates of k are in the reciprocal axes of the conventional cell."], "structure": {"origin_choice": 2, "cell": {"a": 7.901, "b": 11.34, "c": 14.253}, "sites": [["Na", "16f", 0.125, 0.2713, 0.125], ["C", "16g", 0.125, 0.125, 0.5216], ["C", "32h", 0.0354, 0.368, 0.9264], ["O", "16g", 0.125, 0.125, 0.4343], ["O", "32h", 0.0781, 0.3568, 0.2814]], "relaxed_in": "r²SCAN", "starting_structure": "a measured one from the Crystallography Open Database"}, "values": {"band_gap_eV": 1.42, "gap_type": "indirect", "valence_top_at": "near k = (0.44, 0, 0)", "conduction_bottom_at": "near k = (0, 0.76, 0)", "least_direct_gap_eV": 1.61, "least_direct_gap_at": "near k = (0.5, 0, 0)", "band_gap_with_spin_orbit_eV": 1.42}, "ground_state": {"method": "r²SCAN", "program": "dft", "energy_above_hull_meV_per_atom": 268, "band_gap_eV": 1.02, "magnetic_order": "none"}, "notes_on_the_results": {"notes": ["Spin–orbit coupling doesn't change the gap in r²SCAN on this structure, and so is taken not to change HSE06's."]}, "run_times": {"this_property": ["HSE06 single point with band energies (28 atoms, 45 k-points, bands at 8 k-points): 26 s on 16 vCPUs (AMD EPYC).", "r²SCAN+SOC single point with band energies (28 atoms, 32 k-points, with a search for the band edges over many further k-points): 16 s on 16 vCPUs (AMD EPYC).", "Together these used 11 vCPU-minutes.", "Of these, the runs added for a study of the band edges with spin–orbit coupling (methods run: r²SCAN+SOC) used 4.3 vCPU-minutes.", "A calculation may also rest on runs that weren't added for it."]}}